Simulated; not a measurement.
{"formula": "MoNi3", "space_group": "Pmmn", "property": "orbital make-up of the electronic states", "method": {"name": "r²SCAN, with Löwdin's projections of the states", "program": "our DFT code", "known_error": "In our tests on 61 crystals, our DFT code and VASP agreed within 0.05 eV on a centre and 1 point on a share nine times in ten, but another choice of orbitals often changes a share by 10 to 60% of itself, and typically moves a centre by 0.1 eV, or by 0.3 for an early metal's d and 0.7 for a metal's p."}, "notes": ["Our DFT code projects the states on free atoms' orbitals, made orthogonal by Löwdin's method, and our own script averages over energy, so counts and shares are approximate.", "A shell's centre is the mean energy of the middle 80% of its filled states, over all its element's atoms, and its marks are the means around their 10% and 90% points. Its count includes its share of the bonds, so a formally empty shell has one too.", "Energies are from the Fermi level, and states are counted down to −12 eV, or −17 for Mo 4d. A shell may have gaps between its marks, so its centre is a mean and needn't be a level. Weight in a distant band can pull a mark far out, and the centre too.", "Densities of states are of both spins, and are converged to about 5%, except beside narrow peaks and in dips. Those at the Fermi level are averaged over about 0.1 eV, so beside a steep edge they take in its tail.", "The rest of the states lies in shells that aren't named, such as most elements' outer s, or in no orbital, as between the atoms. Most metals' empty p shells aren't projected on, so their neighbours' counts and shares take in part of that weight."], "caution": "The crystal's structure or ground state is in some doubt; see the notes after the results.", "structure": {"origin_choice": 2, "cell": {"a": 4.199, "b": 4.973, "c": 4.422}, "sites": [["Mo", "2a", 0.25, 0.25, 0.1543], ["Ni", "2b", 0.25, 0.75, 0.1667], ["Ni", "4e", 0.25, -0.0014, 0.6596]], "relaxed_in": "r²SCAN", "starting_structure": "a measured one from the Crystallography Open Database"}, "values": {"filled_shells": {"Mo 4d": {"electrons_per_atom": 5.4, "centre_eV": -3.43, "lower_mark_eV": -5.4, "upper_mark_eV": -0.8}, "Ni 3d": {"electrons_per_atom": 8.8, "centre_eV": -2.37, "lower_mark_eV": -4.3, "upper_mark_eV": -0.9}}, "states_at_the_fermi_level_per_eV_per_atom": 0.75, "mean_states_per_eV_per_atom_in_ranges_from_the_fermi_level": {"−1.5 to 0 eV": 1.32, "−0.3 to 0 eV": 0.73, "0 to 0.3 eV": 0.72, "0 to 1.5 eV": 0.97}, "shares_at_the_fermi_level_percent": {"Ni 3d": 56, "Mo 4d": 35, "the rest": 9}, "states_at_the_fermi_level_per_eV_per_atom_of_its_element": {"Mo 4d": 1.05, "Ni 3d": 0.56}}, "ground_state": {"method": "r²SCAN", "program": "our DFT code", "energy_above_hull_meV_per_atom": 0, "magnetic_order": "none"}, "notes_on_the_results": {"notes": ["Within 1.5 eV of the Fermi level the density of states, per eV and atom and averaged over about 0.1 eV, is highest (2.25) at −1.40 eV. Within 1.5 eV of the Fermi level it is lowest (0.56) at the upper end of that range.", "The remaining notes are on the crystal's structure and ground state.", "Learned potentials relaxed some other structures of this formula and put them higher, and DFT didn't calculate them, so one may still be lower."]}, "run_times": {"this_property": ["Our DFT code, r²SCAN single point with density of states (8 atoms, 504 k-points, 3,120-point k-mesh for the density of states): 26 s on 16 vCPUs (Intel Xeon)."]}}